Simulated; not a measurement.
{"formula": "KNpO4", "space_group": "P2_1/c", "property": "effective masses", "method": {"name": "r²SCAN without spin–orbit coupling or phonons, as the bare bands' conductivity masses, averaged over each edge's carriers at 300 K", "program": "The DFT code and BoltzTraP2 26.3.1"}, "notes": ["A carrier's mass is the harmonic mean over directions.", "The distance to the next band is the least at one k-point, among the states within 0.1 eV of the edge.", "A density-of-states mass gives the effective density of states at 300 K, and can lie under the conductivity mass where a band isn't parabolic.", "Values are capped at 50 mₑ. A heavier mass is only rough, and the interpolation's noise can make it far too light.", "In reality an actinide's 5f bands are much changed by spin–orbit coupling and by correlation, which are left out, so the figures for any edge that is made of them are only a rough guide.", "Coordinates of k are in the reciprocal axes of the conventional cell.", "The remaining notes are on the crystal's structure and ground state.", "Where empty 5f levels set the gap, that in r²SCAN can be far narrower than a hybrid functional's, and we haven't tested it against measurement.", "With spin–orbit coupling a gap in r²SCAN is usually too narrow, so it needn't be nearer the real one than the gap without."], "caution": "Some of these results are doubtful; see the notes after them.", "values": {"electron_mass_mₑ": "over 50", "electron_masses_by_direction_mₑ": {"along b": "over 50", "along c": "over 50", "normal to the bc plane": "over 50"}, "electron_density_of_states_mass_mₑ": 40, "effective_density_of_conduction_states_at_300_K_per_cm3": 6.3e+21, "conduction_bottom_at": "zone-boundary point k = (0.5, 0, 0)", "distance_to_the_next_conduction_band_eV": 0.0, "hole_mass_mₑ": 2.4, "hole_masses_by_direction_mₑ": {"along b": 1.4, "along c": 2.1, "normal to the bc plane": 14}, "hole_density_of_states_mass_mₑ": 3.0, "effective_density_of_valence_states_at_300_K_per_cm3": 1.3e+20, "valence_top_at": "Γ", "distance_to_the_next_valence_band_eV": 0.01}, "structure": {"cell": {"a": 6.207, "b": 5.762, "c": 5.829, "beta": 101.48}, "sites": [["K", "2a", 0, 0, 0], ["Np", "2d", 0.5, 0, 0.5], ["O", "4e", 0.2201, 0.1118, 0.4593], ["O", "4e", 0.4036, 0.6985, 0.7251]], "relaxed_in": "r²SCAN", "starting_structure": "a calculated one from the Alexandria database"}, "ground_state": {"method": "r²SCAN", "program": "dft", "energy_above_hull_meV_per_atom": 46, "magnetic_order": "none"}, "notes_on_the_results": {"notes": ["The conduction band comes within 0.02 eV of its bottom at Γ too.", "Electrons, whose edge lies at the zone-boundary point k = (0.5, 0, 0): 97 mₑ along b, 98 along c and 2700 normal to the bc plane, with a harmonic mean of 140. Their band comes within 0.02 eV of that edge at Γ, where the gap counts as direct. Their density-of-states mass, with all bands and valleys, is 39.7 mₑ. At the edge's own wavevector, the next band lies 0.07 eV higher. Among the states within 0.1 eV of the edge, that vertical distance falls to zero.", "The gap of these bands, 1.55 eV, is well under HSE06's with spin–orbit coupling, 2.71, so their edges may be other states than the real ones, or have other shapes."], "on_the_method": {"known_error": "We have no test on bands as narrow as its electrons', whose masses depend strongly on the functional, and whose real carriers often hop as small polarons."}}, "run_times": {"this_property": ["r²SCAN single point with band energies (12 atoms, 48 k-points, bands at 75 k-points): 34 s on 4 vCPUs (Intel Xeon).", "r²SCAN single point with band energies, 4 runs (12 atoms, 48 k-points): from 14 s (bands at 258 k-points) to 33 s (bands at 320 k-points) on 16 vCPUs (Intel Xeon), summing to 88 s.", "BoltzTraP2, band interpolation and Boltzmann transport (12 atoms, 8 bands, 592 irreducible k-points): 7 s on 4 vCPUs (Intel Xeon).", "Together these used 26 vCPU-minutes."]}}